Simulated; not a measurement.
{"formula": "Ba10CaY4Cu15O35", "space_group": "P-1", "property": "relaxed structure and formation energy", "method": {"name": "r²SCAN", "program": "dft", "known_error": "On oxides and halides in our tests, it missed measured formation enthalpies by 0.07 eV per atom and volumes by 1% on average. Its competing phases and elements may have used any of our builds. Put on one zero, their energies agreed within 0.13 meV per atom in nine of ten, but about one magnetic run in fifty ended in another state."}, "notes": ["A learned potential took the relaxation's first steps, and DFT finished it. No distortion of lower symmetry was looked for, except any that an order of spins or orbitals brings, so the crystal may be unstable against one.", "The hull is built from a list of measured and predicted phases of these elements, in the same method. Most of those were relaxed by a learned potential and then loosely by DFT, which in a few left the potential's cell as it was.", "In our tests the cohesive energies of 22 transition metals missed by 0.4 eV per atom on average, and a compound carries its elements' errors in proportion.", "The states at the Fermi level are averaged over about 0.1 eV.", "A label such as Ba1 counts that element's sites, in the structure's order.", "Without a U, r²SCAN can turn an insulating oxide or halide with moments into a metal.", "r²SCAN can give a metal moments that are too large, or that the real one lacks, and can choose the wrong order."], "values": {"formation_energy_eV_per_atom": -2.009, "energy_above_hull_meV_per_atom": 15, "cohesive_energy_eV_per_atom": 5.04, "band_gap_eV": 0.0, "states_at_fermi_level_per_eV_per_atom": 0.22, "unenhanced_sommerfeld_coefficient_mJ_per_K2_per_mol_of_atoms": 0.51, "density_g_per_cm3": 6.35, "volume_Å3_per_atom": 13.2, "magnetic_order": "antiferromagnetic", "kind_of_order_is_decided_in_this_method": true, "net_moment_μB_per_formula_unit": 0.0, "dimensions_of_bonding": 3, "is_polar": false, "nearest_neighbours_Å": {"Cu–O": 1.85, "Y–O": 2.36, "Ca–O": 2.45, "Ba–O": 2.72}, "neighbours": {"Ba1, Ba2, Ba3, Ba4 and Ba5": "10 O at 2.72 to 3.00 Å", "Ca": "8 O (4 at 2.45 and 4 at 2.47 Å) [CaO₈ cube]", "Y1 and Y2": "8 O at 2.36 to 2.40 Å [YO₈ cube]", "Cu1, Cu4 and Cu7": "4 O at 1.85 to 1.93 Å [CuO₄ square]", "Cu2, Cu3, Cu5, Cu6 and Cu8": "5 O (4 at 1.92 to 1.96 and 1 at 2.25 to 2.28 Å) [CuO₅ square pyramid]", "O1, O5 and O12": "2 Cu at 1.93 Å (179 to 180° apart) and 4 Ba at 2.84 to 2.87 Å", "O2, O11, O13, O15, O16 and O18": "2 Cu at 1.93 to 1.96 Å (163° apart), 2 Y at 2.38 to 2.40 Å and 2 Ba at 2.97 to 3.00 Å", "O3, O7, O10, O14 and O17": "2 Cu (1 at 1.85 and 1 at 2.25 to 2.28 Å) (179 to 180° apart) and 4 Ba at 2.72 to 2.74 Å", "O4, O6, O8 and O9": "2 Cu at 1.92 to 1.94 Å (166° apart), 1 Y at 2.36 to 2.37 Å, 1 Ca at 2.45 to 2.47 Å and 2 Ba at 2.90 to 2.96 Å"}, "shortest_distances_of_other_pairs_Å": {"Y–Cu": 3.19, "Ca–Cu": 3.2, "Ba–Cu": 3.35, "Cu–Cu": 3.4, "Ba–Ca": 3.67, "Ba–Y": 3.7, "Ca–Y": 3.8, "Ba–Ba": 3.81, "Y–Y": 3.83}, "lowest_mixture_of_other_formulas": [{"formula": "Ba2YCu4O8", "space_group": "Cmmm", "share_of_atoms": 0.346, "formation_energy_eV_per_atom": -1.899, "structure_is_from": "the Materials Project"}, {"formula": "Ba2Cu3O6", "space_group": "P2/m", "share_of_atoms": 0.339, "formation_energy_eV_per_atom": -1.609, "structure_is_from": "Alexandria"}, {"formula": "BaY2CuO5", "space_group": "Pnma", "share_of_atoms": 0.139, "formation_energy_eV_per_atom": -2.987, "structure_is_from": "the Materials Project"}, {"formula": "Ba4YCu3O9", "space_group": "Pm-3n", "share_of_atoms": 0.131, "formation_energy_eV_per_atom": -2.271, "structure_is_from": "the Materials Project"}, {"formula": "Ca2CuO3", "space_group": "Immm", "share_of_atoms": 0.046, "formation_energy_eV_per_atom": -2.418, "structure_is_from": "the Materials Project"}], "energy_above_that_mixture_meV_per_atom": 15}, "measured": ["Measured on Y0.8Ca0.2Ba2Cu3O7 (alloy, Pmmm): Sommerfeld coefficient 1.9 mJ/(K²·mol of atoms) (normal state, overdoped, heat capacity)."], "structure": {"cell": {"a": 8.552, "b": 8.615, "c": 12.273, "alpha": 73.61, "beta": 81.84, "gamma": 89.45}, "sites": [["Ba", "2i", 0.063, 0.126, 0.6851], ["Ba", "2i", 0.136, 0.2724, 0.3183], ["Ba", "2i", 0.2634, 0.5268, 0.6821], ["Ba", "2i", 0.3359, 0.673, 0.318], ["Ba", "2i", 0.463, 0.9275, 0.682], ["Ca", "1a", 0, 0, 0], ["Y", "2i", 0.1996, 0.3977, 0.0001], ["Y", "2i", 0.3977, 0.8003, 0], ["Cu", "1g", 0, 0.5, 0.5], ["Cu", "2i", 0.0704, 0.6424, 0.1459], ["Cu", "2i", 0.1288, 0.759, 0.8541], ["Cu", "2i", 0.2, 0.9001, 0.4999], ["Cu", "2i", 0.2702, 0.041, 0.146], ["Cu", "2i", 0.3286, 0.1578, 0.8542], ["Cu", "2i", 0.4, 0.3001, 0.4996], ["Cu", "2i", 0.4705, 0.4411, 0.1472], ["O", "1h", 0.5, 0.5, 0.5], ["O", "2i", 0.0243, 0.5486, 0.8783], ["O", "2i", 0.0316, 0.5626, 0.3415], ["O", "2i", 0.0775, 0.1547, 0.1265], ["O", "2i", 0.1003, 0.7004, 0.4988], ["O", "2i", 0.1282, 0.256, 0.8734], ["O", "2i", 0.1682, 0.8358, 0.6584], ["O", "2i", 0.1795, 0.8469, 0.1262], ["O", "2i", 0.2301, 0.948, 0.8736], ["O", "2i", 0.2325, 0.9638, 0.3413], ["O", "2i", 0.2745, 0.5501, 0.1219], ["O", "2i", 0.2993, 0.0999, 0.5009], ["O", "2i", 0.3232, 0.6476, 0.8781], ["O", "2i", 0.369, 0.2369, 0.6581], ["O", "2i", 0.377, 0.2502, 0.1221], ["O", "2i", 0.4258, 0.3478, 0.8779], ["O", "2i", 0.4317, 0.3635, 0.3405], ["O", "2i", 0.4757, 0.9514, 0.1215]], "relaxed_in": "r²SCAN", "before_relaxation": {"source": "a calculated one from the Materials Project", "space_group": "P-1", "cell": {"a": 8.631, "b": 8.71, "c": 12.463, "alpha": 73.66, "beta": 81.83, "gamma": 89.25}, "sites": [["Ba", "2i", 0.0627, 0.1259, 0.6854], ["Ba", "2i", 0.1361, 0.2731, 0.3172], ["Ba", "2i", 0.2628, 0.5268, 0.683], ["Ba", "2i", 0.336, 0.6735, 0.3171], ["Ba", "2i", 0.4632, 0.927, 0.6829], ["Ca", "1a", 0, 0, 0], ["Y", "2i", 0.1988, 0.3982, 0], ["Y", "2i", 0.398, 0.801, 0], ["Cu", "1g", 0, 0.5, 0.5], ["Cu", "2i", 0.0705, 0.6434, 0.1452], ["Cu", "2i", 0.1285, 0.7597, 0.8548], ["Cu", "2i", 0.2, 0.9001, 0.5], ["Cu", "2i", 0.2693, 0.0415, 0.1451], ["Cu", "2i", 0.3273, 0.1577, 0.8549], ["Cu", "2i", 0.4, 0.2999, 0.5001], ["Cu", "2i", 0.4709, 0.442, 0.1449], ["O", "1h", 0.5, 0.5, 0.5], ["O", "2i", 0.0242, 0.5484, 0.8789], ["O", "2i", 0.0318, 0.5635, 0.3414], ["O", "2i", 0.078, 0.1557, 0.1243], ["O", "2i", 0.0999, 0.6997, 0.5001], ["O", "2i", 0.1277, 0.2551, 0.8757], ["O", "2i", 0.1684, 0.8364, 0.6585], ["O", "2i", 0.1803, 0.8475, 0.125], ["O", "2i", 0.2303, 0.9475, 0.875], ["O", "2i", 0.232, 0.9637, 0.3415], ["O", "2i", 0.2759, 0.5511, 0.1204], ["O", "2i", 0.2996, 0.0995, 0.5002], ["O", "2i", 0.324, 0.6475, 0.8795], ["O", "2i", 0.3685, 0.2367, 0.6582], ["O", "2i", 0.3763, 0.2511, 0.1215], ["O", "2i", 0.4248, 0.3482, 0.8786], ["O", "2i", 0.432, 0.3638, 0.341], ["O", "2i", 0.4759, 0.952, 0.1201]]}}, "notes_on_the_results": {"notes": ["Through its 10 O, Ba1 shares faces with 4 Ba, 1 Ca and 4 Cu, edges with 1 Ba and 4 Cu, and corners with 6 Ba and 4 Y. Through their 10 O, Ba2 to Ba5 each share faces with 4 Ba, 1 Y and 4 Cu, edges with 1 Ba and 4 Cu, and corners with 6 Ba, 1 Ca and 3 Y. Through its 8 O, Ca shares faces with 2 Ba, edges with 4 Y and 8 Cu, and corners with 8 Ba. Through its 8 O, each Y shares faces with 2 Ba, edges with 1 Ca, 3 Y and 8 Cu, and corners with 8 Ba. Through its 4 to 5 O, each Cu shares faces with 0 to 4 Ba, edges with 0 to 8 Ba, 0 to 1 Ca and 0 to 4 Y, and corners with 4 to 5 Cu (Cu–O–Cu 163 to 180°).", "The formation energy is relative to bcc Ba, fcc Ca, hcp Y (ferromagnetic in r²SCAN, unlike the real metal; the moments lower that metal by about 40 meV per Y atom), fcc Cu and O₂ molecules.", "No other structure of this formula was found to lie lower."]}, "run_times": {"relaxation_and_ground_state": ["The learned potential PET-MAD, first guess at the structure, which DFT may not use (65 atoms): 20 s on 4 vCPUs (Intel Xeon).", "r²SCAN single point, 20 runs: from 43 s (65 atoms, 24 k-points, light settings) to 15 min (130 atoms, 60 k-points, spin-polarised) on 16 vCPUs, summing to 76 min.", "r²SCAN relaxation, 2 runs (spin-polarised): 6.4 min (65 atoms, 54 k-points, 6 steps) and 8.7 min (130 atoms, 3×3×3 k-mesh, 5 steps) on 16 vCPUs (Intel Xeon).", "r²SCAN single point with band energies, 2 runs (130 atoms, 60 k-points, bands at 52 k-points, spin-polarised): 17 to 20 min each on 16 vCPUs (Intel Xeon).", "Together these used 34 vCPU-hours."]}}